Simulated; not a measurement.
{"formula": "Nb2RhPd6", "space_group": "C2/m", "property": "electric field gradients and quadrupole couplings", "method": {"name": "r²SCAN", "program": "our DFT code", "known_error": "In our tests on 74 crystals, 83 quadrupole couplings of various elements lay typically 10% from the measured ones, and within 25% four times in five, though small ones can be far off."}, "notes": ["The gradients are for atoms at rest. Vzz is the tensor's principal value of largest size. A coupling is the size of eQVzz/h, for the isotope's tabulated quadrupole moment Q (Stone, IAEA, INDC(NDS)-0833, 2021). A site's number counts its element's sites in the structure's order."], "caution": "Some of these results are doubtful; see the notes after them.", "structure": {"cell": {"a": 11.984, "b": 3.851, "c": 6.267, "beta": 108.63}, "sites": [["Nb", "4i", 0.442, 0, 0.6866], ["Rh", "2a", 0, 0, 0], ["Pd", "4i", 0.1049, 0, 0.6627], ["Pd", "4i", 0.22, 0, 0.3361], ["Pd", "4i", 0.3346, 0, 0.9997]], "relaxed_in": "r²SCAN", "starting_structure": "a calculated one from the Alexandria database"}, "values": {"sites": {"Nb": {"Vzz_1e21_V_per_m2": 1.35, "asymmetry": 0.91, "Vzz_axis": "along c", "isotope": "93Nb", "quadrupole_coupling_size_MHz": 10.5, "highest_NQR_line_MHz": 1.62}, "Rh": {"Vzz_1e21_V_per_m2": -10.4, "asymmetry": 0.32}, "Pd1": {"Vzz_1e21_V_per_m2": 6.87, "asymmetry": 0.91, "isotope": "105Pd", "quadrupole_coupling_size_MHz": 110, "highest_NQR_line_MHz": 29.5}, "Pd2": {"Vzz_1e21_V_per_m2": -4.63, "asymmetry": 0.38, "isotope": "105Pd", "quadrupole_coupling_size_MHz": 73.9, "highest_NQR_line_MHz": 21.6}, "Pd3": {"Vzz_1e21_V_per_m2": -4.02, "asymmetry": 0.75, "isotope": "105Pd", "quadrupole_coupling_size_MHz": 64.1, "highest_NQR_line_MHz": 17.7}}}, "ground_state": {"method": "r²SCAN", "program": "our DFT code", "energy_above_hull_meV_per_atom": 54, "magnetic_order": "none"}, "notes_on_the_results": {"notes": ["By Löwdin's projections, Nb's d orbitals hold 4.06 electrons, and dxy + dx²−y² − (dxz + dyz)/2 − dz² is −0.03, with z along the axis of Vzz. These counts move charge from anions to cations, so they compare only between sites with like neighbours, and to about 0.03 electron. A positive imbalance makes Vzz more positive, but uneven p orbitals, which aren't counted, often outweigh it.", "The gradient at Pd1, Pd2 and Pd3 is what is left of large parts that cancel. In our repeats of gradients over 0.3 × 10²¹ V/m² that passed our other checks, our DFT code's and VASP's sizes differed by over a quarter at 3 of 36 sites of Pd and 12 of 55 of Pt.", "At Rh, Pd1, Pd2 and Pd3, a coarser mesh of k-points may change the gradient by up to a quarter, or by 0.04 × 10²¹ V/m² where it is small.", "Where the asymmetry is near 1, Vzz's sign and axis say little."]}, "run_times": {"this_property": ["Our DFT code, r²SCAN single point with electric field gradients, 2 runs (9 atoms): 39 s (1,470 k-points) and 78 s (3,087 k-points) on 16 vCPUs (Intel Xeon).", "Our DFT code, r²SCAN single point (9 atoms, 800 k-points): 12 s on 16 vCPUs (AMD EPYC).", "Together these used 34 vCPU-minutes."]}}